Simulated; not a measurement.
{"formula": "K2CaMnBr6", "space_group": "R-3", "property": "magnetic ground state among collinear orders", "method": {"name": "r²SCAN+U+rVV10 (U = 1.7 eV on Mn)", "program": "dft", "known_error": "On oxides and halides with a U in our tests, it told rightly whether a magnet has a net moment or is an antiferromagnet in 158 of 184, missed measured ordered moments by 0.3 μB on average, and gave an order to 10 of 11 that really have none. Its competing phases and elements may have used any of our builds. Put on one zero, their energies agreed within 0.13 meV per atom in nine of ten, but about one magnetic run in fifty ended in another state."}, "notes": ["The moments are spins alone, and a site's is that within a sphere whose radius is about 0.4 of its atom's shortest bond.", "In our tests on five chlorides and bromides, the gap in r²SCAN with a U was up to 1.5 eV too narrow."], "caution": "Some of these results are doubtful; see the notes after them.", "structure": {"cell": {"a": 7.709, "c": 18.293}, "sites": [["K", "6c", 0, 0, 0.2649], ["Ca", "3a", 0, 0, 0], ["Mn", "3b", 0, 0, 0.5], ["Br", "18f", 0.0145, 0.4259, 0.2491]], "relaxed_in": "r²SCAN+U+rVV10 (U = 1.7 eV on Mn)", "starting_structure": "a calculated one from the Alexandria database"}, "values": {"magnetic_order": "antiferromagnetic", "kind_of_order_is_decided_in_this_method": true, "net_moment_μB_per_formula_unit": 0.0, "site_moments_μB": {"Mn": [4.56, -4.56]}, "list_of_orders": [{"order": "the ground state's order (spins opposed in all of the Mn–Mn pairs at 7.55 Å)", "energy_meV_per_magnetic_atom": -0.8}, {"order": "spins opposed in 2/3 of the Mn–Mn pairs at 7.55 Å", "energy_meV_per_magnetic_atom": -0.5}, {"order": "spins opposed in 1/3 of the Mn–Mn pairs at 7.55 Å", "energy_meV_per_magnetic_atom": -0.5}, {"order": "parallel spins", "energy_meV_per_magnetic_atom": 0}]}, "ground_state": {"method": "r²SCAN+U+rVV10", "program": "dft", "energy_above_hull_meV_per_atom": 38}, "notes_on_the_results": {"notes": ["By their coarse meshes of k-points, the list's energies can be several meV off.", "Spins are opposed in all of the Mn–Mn pairs at 7.55 Å and in none at 7.71 Å. The spins form alternating (001) layers, 6.1 Å apart. With its spins parallel, the net moment is 5.00 μB per formula unit, which counts the spin outside the spheres too. The spins lie 7.5 Å or more apart and hardly couple, so they would be paramagnetic at all but the lowest temperatures.", "This is the lowest state found from four collinear starts. The list's distances and energies, per Mn, are from rougher runs with fewer k-points, on the structure relaxed from parallel spins. With the full k-points, and relaxed only where that promised a gain, this state lies 0.8 meV per Mn below parallel spins. Relaxing this order promised next to no gain, so its structure is the one to which the parallel start relaxed."]}}